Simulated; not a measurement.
{"formula": "Gd3Al4CmO12", "space_group": "Pm", "property": "electric field gradients and quadrupole couplings", "method": {"name": "r²SCAN", "program": "dft", "known_error": "In our tests on 74 crystals, none a known magnet or with a U, 83 quadrupole couplings lay typically 10% from the measured ones, but small ones can be far off, and in four salts with nearly degenerate d orbitals Fe's Mössbauer splittings were mostly 1.6 to 3 times too large."}, "notes": ["The gradients are for atoms at rest. Vzz is the tensor's principal value of largest size. A coupling is the size of eQVzz/h, for the isotope's tabulated quadrupole moment Q (Stone, IAEA, INDC(NDS)-0833, 2021). A site's number counts its element's sites in the structure's order.", "Spin–orbit coupling is left out, which can move the gradients at and beside Gd and Cm. In our tests it moved some heavy elements' by next to nothing, and Bi's in Bi₂Se₃ by over half.", "The gradient at Gd1, Gd2 and Gd3 is less sure than the known error says: in our tests on three metals, Gd's was 0.4 to 1.6 times the measured one.", "The gradients are those of the magnetic state, whose order, uneven filling of the orbitals or slight distortion can give a site a gradient or an asymmetry that the structure's symmetry forbids. Where it makes a site's atoms differ, the largest is given. An NQR line leaves out the hyperfine field of that order, which would split it.", "The remaining notes are on the crystal's structure and ground state.", "Nearly all the compounds of Cm from which the hull is built are copies of like elements' compounds, so a missing competing phase is likelier than usual.", "The gap in r²SCAN is typically 20 to 30% too narrow, by our tests.", "With spin–orbit coupling a gap in r²SCAN is usually too narrow, so it needn't be nearer the real one than the gap without.", "r²SCAN can choose the wrong magnetic order, or give one to a crystal that really has none."], "caution": "Some of these results are doubtful; see the notes after them.", "structure": {"cell": {"a": 5.266, "b": 7.464, "c": 5.308, "beta": 90.09}, "sites": [["Gd", "1a", 0, 0, 0], ["Gd", "1a", 0.484, 0, 0.4984], ["Gd", "1b", 0.5, 0.5, 0.4248], ["Al", "2c", 0.4914, 0.2487, 0.9618], ["Al", "2c", 0.9912, 0.2488, 0.4625], ["Cm", "1b", 0.9829, 0.5, 0.9295], ["O", "1a", 0.5655, 0, 0.9457], ["O", "1a", 0.9184, 0, 0.4489], ["O", "1b", 0.0647, 0.5, 0.4712], ["O", "1b", 0.4246, 0.5, 0.9778], ["O", "2c", 0.2092, 0.21, 0.7446], ["O", "2c", 0.2729, 0.2101, 0.2441], ["O", "2c", 0.7074, 0.2882, 0.6775], ["O", "2c", 0.7714, 0.285, 0.1815]], "relaxed_in": "r²SCAN", "starting_structure": "a guess, made by putting other elements into another crystal's structure, with its cell estimated from like compounds, by learned potentials and a fit to DFT's volumes"}, "values": {"sites": {"Gd1": {"Vzz_1e21_V_per_m2": -12.7, "asymmetry": 0.31, "isotope": "155Gd", "quadrupole_coupling_size_MHz": 390, "highest_NQR_line_MHz": 198}, "Gd2": {"Vzz_1e21_V_per_m2": -13.3, "asymmetry": 0.35, "isotope": "155Gd", "quadrupole_coupling_size_MHz": 410, "highest_NQR_line_MHz": 209}, "Gd3": {"Vzz_1e21_V_per_m2": -13.6, "asymmetry": 0.39, "isotope": "155Gd", "quadrupole_coupling_size_MHz": 418, "highest_NQR_line_MHz": 214}, "Al1": {"Vzz_1e21_V_per_m2": -0.21, "asymmetry": 0.73, "Vzz_axis": "at 19° to its shortest bond (to O)", "isotope": "27Al", "quadrupole_coupling_size_MHz": 0.758, "highest_NQR_line_MHz": 0.21}, "Al2": {"Vzz_1e21_V_per_m2": -0.104, "asymmetry": 0.84, "Vzz_axis": "at 75° to its shortest bond (to O)", "isotope": "27Al", "quadrupole_coupling_size_MHz": 0.369, "highest_NQR_line_MHz": 0.1}, "Cm": {"Vzz_1e21_V_per_m2": null}, "O1": {"Vzz_1e21_V_per_m2": 2.43, "asymmetry": 0.53, "isotope": "17O", "quadrupole_coupling_size_MHz": 1.5, "highest_NQR_line_MHz": 0.43}, "O2": {"Vzz_1e21_V_per_m2": 2.37, "asymmetry": 0.68, "isotope": "17O", "quadrupole_coupling_size_MHz": 1.47, "highest_NQR_line_MHz": 0.409}, "O3": {"Vzz_1e21_V_per_m2": 2.49, "asymmetry": 0.54, "isotope": "17O", "quadrupole_coupling_size_MHz": 1.54, "highest_NQR_line_MHz": 0.439}, "O4": {"Vzz_1e21_V_per_m2": 2.62, "asymmetry": 0.54, "isotope": "17O", "quadrupole_coupling_size_MHz": 1.62, "highest_NQR_line_MHz": 0.463}, "O5": {"Vzz_1e21_V_per_m2": 2.36, "asymmetry": 0.85, "isotope": "17O", "quadrupole_coupling_size_MHz": 1.46, "highest_NQR_line_MHz": 0.396}, "O6": {"Vzz_1e21_V_per_m2": 2.3, "asymmetry": 0.88, "isotope": "17O", "quadrupole_coupling_size_MHz": 1.43, "highest_NQR_line_MHz": 0.385}, "O7": {"Vzz_1e21_V_per_m2": 2.35, "asymmetry": 0.86, "isotope": "17O", "quadrupole_coupling_size_MHz": 1.46, "highest_NQR_line_MHz": 0.395}, "O8": {"Vzz_1e21_V_per_m2": -2.34, "asymmetry": 0.97, "isotope": "17O", "quadrupole_coupling_size_MHz": 1.45, "highest_NQR_line_MHz": 0.386}}}, "ground_state": {"method": "r²SCAN", "program": "dft", "energy_above_hull_meV_per_atom": 2, "magnetic_order": "ferrimagnetic"}, "notes_on_the_results": {"notes": ["In 10²¹ V/m², Vzz comes out as −27.9 (asymmetry 0.42) at Cm. That isn't given as a value, since the f shell may be partly filled, and this calculation can't be relied on for which of its orbitals are filled.", "By Löwdin's projections, Al1's p orbital along the axis of Vzz holds 0.46 electrons, and the two across it 0.45 each on average; Al2's p orbital along the axis of Vzz holds 0.45 electrons, and the two across it 0.45 each on average. These counts move charge from anions to cations, so they compare only between sites with like neighbours, and to about 0.03 electron. In our tests an imbalance of under 0.2 electron followed the gradient poorly.", "Where the asymmetry is near 1, Vzz's sign and axis say little."]}, "run_times": {"this_property": ["r²SCAN single point with electric field gradients (20 atoms, 200 k-points, spin-polarised): 57 s on 16 vCPUs (Intel Xeon).", "r²SCAN single point (20 atoms, 200 k-points, spin-polarised): 71 s on 16 vCPUs (Intel Xeon).", "Together these used 34 vCPU-minutes."]}}